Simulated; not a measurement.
{"formula": "C14H14CdN2O5", "space_group": "P-1", "property": "effective masses", "method": {"name": "r²SCAN+rVV10 without spin–orbit coupling or phonons, as the bare bands' conductivity masses, averaged over each edge's carriers at 300 K", "program": "The DFT code and BoltzTraP2 26.3.1"}, "notes": ["A carrier's mass is the harmonic mean over directions.", "The distance to the next band is the least at one k-point, among the states within 0.1 eV of the edge.", "Values are capped at 50 mₑ. A heavier mass is only rough, and the interpolation's noise can make it far too light.", "Coordinates of k are in the reciprocal axes of the conventional cell.", "The remaining notes are on the crystal's structure and ground state.", "The gap in r²SCAN+rVV10 is typically 20 to 30% too narrow, by our tests."], "caution": "Some of these results are doubtful; see the notes after them.", "structure": {"cell": {"a": 7.168, "b": 8.075, "c": 12.643, "alpha": 111.23, "beta": 91.48, "gamma": 96.65}, "sites": [["N", "2i", 0.1544, 0.2989, 0.1402], ["N", "2i", 0.2824, 0.6648, 0.3842], ["H", "2i", 0.0506, 0.1819, 0.2515], ["H", "2i", 0.0969, 0.561, 0.4724], ["H", "2i", 0.1177, 0.2122, 0.5495], ["H", "2i", 0.167, 0.0092, 0.4483], ["H", "2i", 0.218, 0.5787, 0.9511], ["H", "2i", 0.212, 0.0561, 0.5962], ["H", "2i", 0.2663, 0.3936, 0.0212], ["H", "2i", 0.255, 0.0934, 0.801], ["H", "2i", 0.3154, 0.5614, 0.8357], ["H", "2i", 0.2939, 0.8412, 0.9577], ["H", "2i", 0.3608, 0.2026, 0.3558], ["H", "2i", 0.4324, -0.0261, 0.8272], ["H", "2i", 0.4714, 0.2124, 0.8722], ["H", "2i", 0.4878, 0.7732, 0.3075], ["Cd", "2i", 0.0497, 0.5712, 0.2337], ["C", "2i", 0.1209, 0.1598, 0.1735], ["C", "2i", 0.1352, 0.8419, 0.1533], ["C", "2i", 0.1717, 0.9924, 0.1111], ["C", "2i", 0.2167, 0.1134, 0.5302], ["C", "2i", 0.2391, 0.2768, 0.044], ["C", "2i", 0.2372, 0.6287, 0.4761], ["C", "2i", 0.2547, 0.9701, 0.0093], ["C", "2i", 0.2885, 0.1135, 0.9731], ["C", "2i", 0.3005, 0.6214, 0.6694], ["C", "2i", 0.3613, 0.6738, 0.5715], ["C", "2i", 0.368, 0.0964, 0.862], ["C", "2i", 0.4094, 0.2018, 0.5249], ["C", "2i", 0.4556, 0.747, 0.3839], ["C", "2i", 0.4602, 0.2394, 0.4294], ["O", "2i", 0.066, 0.8719, 0.2481], ["O", "2i", 0.1329, 0.5427, 0.6575], ["O", "2i", 0.1757, 0.6883, 0.0932], ["O", "2i", 0.2337, 0.4949, 0.8741], ["O", "2i", 0.4163, 0.6564, 0.7527]], "relaxed_in": "r²SCAN+rVV10", "starting_structure": "a measured one from the Crystallography Open Database"}, "values": {"electron_mass_mₑ": 6.9, "electron_masses_by_direction_mₑ": {"at 5° from a": 2.9, "at 12° from b": 14, "at 2° from the normal to the ab plane": "over 50"}, "electron_density_of_states_mass_mₑ": 7.3, "effective_density_of_conduction_states_at_300_K_per_cm3": 4.9e+20, "conduction_bottom_at": "zone-boundary point k = (0, 0.5, −0.5)", "distance_to_the_next_conduction_band_eV": 0.01, "hole_mass_mₑ": 9.6, "hole_masses_by_direction_mₑ": {"at 18° from [111]": 6.0, "at 20° from b": 7.8, "at 16° from [1−1−1]": "over 50"}, "hole_density_of_states_mass_mₑ": 9.9, "effective_density_of_valence_states_at_300_K_per_cm3": 7.9e+20, "valence_top_at": "zone-boundary point k = (0, 0.5, −0.5)", "distance_to_the_next_valence_band_eV": 0.0}, "ground_state": {"method": "r²SCAN+rVV10", "program": "dft", "energy_above_hull_meV_per_atom": 149, "magnetic_order": "none"}, "notes_on_the_results": {"notes": ["Electrons, whose edge lies at the zone-boundary point k = (0, 0.5, −0.5): 2.87 mₑ at 5° from a, 14.3 at 12° from b and 62 at 2° from the normal to the ab plane, with a harmonic mean of 6.91. Their density-of-states mass, with all bands and valleys, is 7.27 mₑ. At the edge's own wavevector, the next band lies 0.30 eV higher. Among the states within 0.1 eV of the edge, that vertical distance falls to about 0.01 eV.", "The remaining notes are on the crystal's structure and ground state.", "Its volume ends 7% smaller than in the measured structure from which it began. The calculation leaves out thermal and zero-point expansion."], "on_the_method": {"known_error": "We have no test on bands as narrow as its electrons' and holes', whose masses depend strongly on the functional, and whose real carriers often hop as small polarons."}}, "run_times": {"this_property": ["r²SCAN+rVV10 single point with band energies, 5 runs (72 atoms, 18 k-points): from 24 s (bands at 46 k-points) to 96 s (bands at 320 k-points) on 16 vCPUs (AMD EPYC), summing to 5.2 min.", "BoltzTraP2, band interpolation and Boltzmann transport (72 atoms, 13 bands, 380 irreducible k-points): 6 s on 4 vCPUs (AMD EPYC).", "Together these used 83 vCPU-minutes."]}}